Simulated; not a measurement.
{"formula": "Dy2Mn12P7", "space_group": "P-6", "property": "orbital make-up of the electronic states", "method": {"name": "r²SCAN, with Löwdin's projections of the states", "program": "our DFT code", "known_error": "In our tests on 61 crystals, our DFT code and VASP agreed within 0.05 eV on a centre and 1 point on a share nine times in ten, but another choice of orbitals often changes a share by 10 to 60% of itself, and typically moves a centre by 0.1 eV, or by 0.3 for an early metal's d and 0.7 for a metal's p."}, "notes": ["Our DFT code projects the states on free atoms' orbitals, made orthogonal by Löwdin's method, and our own script averages over energy, so counts and shares are approximate.", "A shell's centre is the mean energy of the middle 80% of its filled states, over all its element's atoms, and its marks are the means around their 10% and 90% points. Its count includes its share of the bonds, so a formally empty shell has one too.", "Energies are from the Fermi level, and states are counted down to −12 eV, or −17 for Dy 5d and P 3p. A shell may have gaps between its marks, so its centre is a mean and needn't be a level. Weight in a distant band can pull a mark far out, and the centre too.", "Densities of states are of both spins, and are converged to about 5%, except beside narrow peaks and in dips. Those at the Fermi level are averaged over about 0.1 eV, so beside a steep edge they take in its tail.", "The rest of the states lies in shells that aren't named, such as most elements' outer s, or in no orbital, as between the atoms. Most metals' empty p shells aren't projected on, so their neighbours' counts and shares take in part of that weight.", "The d shell of Dy is wide enough to take in part of the neighbours' states, so its weight in the filled states and at the Fermi level can be too high.", "The remaining notes are on the crystal's structure and ground state.", "Dy is calculated as trivalent, with its 4f electrons held in the core, so their moment and levels are left out. Its PAW file is pslibrary's, regenerated with an added f projector that was set by agreement with VASP.", "r²SCAN can give a metal moments that are too large, or that the real one lacks, and can choose the wrong order.", "r²SCAN's large moments on Mn made several metals' volumes over 5% too large in our tests."], "caution": "The crystal's structure or ground state is in some doubt; see the notes after the results.", "values": {"filled_shells": {"Dy 5d": {"electrons_per_atom": 2.5, "centre_eV": -3.37, "lower_mark_eV": null, "upper_mark_eV": -0.6}, "Mn 3d": {"electrons_per_atom": 5.8, "centre_eV": -2.77, "lower_mark_eV": -5.1, "upper_mark_eV": -0.8}, "P 3p": {"electrons_per_atom": 4.0, "centre_eV": -4.79, "lower_mark_eV": -6.7, "upper_mark_eV": -1.7}}, "states_at_the_fermi_level_per_eV_per_atom": 0.53, "mean_states_per_eV_per_atom_in_ranges_from_the_fermi_level": {"−1.5 to 0 eV": 0.64, "−0.3 to 0 eV": 0.51, "0 to 0.3 eV": 0.53, "0 to 1.5 eV": 0.62}, "shares_at_the_fermi_level_percent": {"Mn 3d": 74, "Dy 5d": 8, "P 3p": 6, "the rest": 11}, "states_at_the_fermi_level_per_eV_per_atom_of_its_element": {"Dy 5d": 0.47, "Mn 3d": 0.69, "P 3p": 0.1}}, "structure": {"cell": {"a": 9.639, "c": 3.673}, "sites": [["Dy", "1a", 0, 0, 0], ["Dy", "1d", "1/3", "2/3", 0.5], ["Mn", "3j", 0.0986, 0.3821, 0], ["Mn", "3j", 0.3917, 0.2178, 0], ["Mn", "3k", 0.0511, 0.7645, 0.5], ["Mn", "3k", 0.5356, 0.1046, 0.5], ["P", "1e", "2/3", "1/3", 0], ["P", "3j", 0.0833, 0.6209, 0], ["P", "3k", 0.2485, 0.0445, 0.5]], "relaxed_in": "r²SCAN", "starting_structure": "a calculated one from the Materials Project"}, "ground_state": {"method": "r²SCAN", "program": "our DFT code", "energy_above_hull_meV_per_atom": 0, "magnetic_order_without_4f_moments": "antiferromagnetic"}, "notes_on_the_results": {"notes": ["Part of Dy 5d lies far down, among the s bands, which pull its lower mark down to −9.6 eV, so that isn't given as a value.", "Within 1.5 eV of the Fermi level the density of states, per eV and atom and averaged over about 0.1 eV, is highest (0.88) at the upper end of that range. Within 1.5 eV of the Fermi level it is lowest (0.44) at −0.35 eV.", "The remaining notes are on the crystal's structure and ground state.", "A non-collinear magnetic order, of which none was calculated, is likely to be lower.", "In its magnetic order, a distortion strains the crystal by up to 0.3% and shifts atoms by up to 0.04 Å, which is averaged out in the structure that is given."]}, "run_times": {"this_property": ["Our DFT code, r²SCAN single point with density of states (42 atoms, 120 k-points, 504-point k-mesh for the density of states, spin-polarised): 27 min on 16 vCPUs (AMD EPYC)."]}}